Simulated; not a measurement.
{"formula": "MgTe", "space_group": "Pm-3n", "property": "band gap", "method": {"name": "HSE06, without phonons or spin–orbit coupling, but for the values that name the coupling", "program": "dft", "known_error": "In our tests on 150 semiconductors to which it gave 1 to 4 eV, HSE06 missed the measured gap by 0.3 eV on average, and was up to about 1 eV too narrow in ionic ones."}, "notes": ["The change that spin–orbit coupling makes to the gap is from HSE06 made self-consistent with it.", "In our tests on 16 gaps under 4 eV, HSE06 with the coupling was 0.2 eV narrower than measured on average, and it can be 1 eV narrower in an ionic crystal."], "caution": "The crystal's structure or ground state is in some doubt; see the notes after the results.", "structure": {"cell": {"a": 7.924}, "sites": [["Mg", "6c", 0.25, 0, 0.5], ["Te", "6d", 0.25, 0.5, 0]], "relaxed_in": "r²SCAN+rVV10", "starting_structure": "a calculated one from the Alexandria database"}, "values": {"band_gap_eV": 3.03, "gap_type": "direct", "valence_top_at": "Γ", "conduction_bottom_at": "Γ", "least_direct_gap_eV": 3.03, "band_gap_with_spin_orbit_eV": 2.91, "least_direct_gap_with_spin_orbit_eV": 2.91}, "measured": ["Measured on MgTe (phase not stated): band gap 3.49 eV.", "Measured on MgTe (F-43m): band gap 3.6 eV.", "Measured on MgTe (phase not stated): band gap 3.6 eV.", "Measured on MgTe (zincblende, F-43m): band gap 3.4 eV (direct, low temperature).", "Measured on MgTe (phase not stated): band gap 3.5 eV (approximate value)."], "ground_state": {"method": "r²SCAN+rVV10", "program": "dft", "energy_above_hull_meV_per_atom": 138, "band_gap_eV": 2.69, "band_gap_with_spin_orbit_eV": 2.59, "magnetic_order": "none"}, "notes_on_the_results": {"notes": ["The remaining notes are on the crystal's structure and ground state.", "The crystal lies 138 meV per atom above another structure of this formula, a measured one (COD 1538744) in space group P6_3mc."]}, "run_times": {"this_property": ["HSE06 single point with band energies (12 atoms, 3×3×3 k-mesh, bands at 2 k-points): 27 s on 16 vCPUs (Intel Xeon).", "HSE06 single point (12 atoms, 3×3×3 k-mesh): 18 s on 16 vCPUs (Intel Xeon).", "HSE06+SOC single point (12 atoms, 3×3×3 k-mesh): 39 s on 32 vCPUs (Intel Xeon).", "Together these used 33 vCPU-minutes."]}}